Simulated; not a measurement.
{"material": "amorphous SiO₂/largely crystalline HfO₂ with an oxide layer of 75% Al and 25% Hg", "family": "dipole layers between amorphous silica and largely crystalline hafnia", "design": {"dopant": "Al", "codopant": "Hg", "share": 25}, "added_cations_1e14_per_cm2": {"Al": 5.44, "Hg": 1.81}, "method": "Learned potentials made this structure. NEP89 quenched the two films, and PET-MAD relaxed them, and then, with every mass set to 25 u, melted the middle of the stack at 5000 K, held it at 3200 K for 4.5 ps, cooled it to 1400 K in 9 ps and then to 100 K, and relaxed it. r²SCAN at 500 eV (PAW, Γ point, dipole correction) then relaxed it for up to 12 steps, towards 0.12 eV/Å. Atoms tagged 0 stayed where the potentials put them, and those tagged 2 moved as one body. The undoped stacks' and crystalline oxides' values were calculated beforehand in the DFT code, with the same PAW files. A threshold shift is the vacuum step of a blank, which is the same stack with a layer of HfO₂, less this stack's.", "check_against_measurements": "This method missed its check: for six elements, differences between mean shifts were 0.32 V off, where 0.25 was allowed and predicting no change gives 0.44. That supports a large change's direction, and not its size. The other quantities are unchecked. Measured with Al alone, in other stacks: +40 mV for each 10¹⁴/cm² (Suarez-Segovia et al., IEEE Electron Device Letters), and +0.12 V for 0.56 nm of its oxide (Zheng et al., IEEE Transactions on Electron Devices, 2022). No measured shift was compared for Hg.", "limits": "There is no silicon channel, gate metal or fixed charge, and the layer was put at the interface by hand. The potentials have no explicit long-range electrostatics. PET-MAD's energies favour large dipoles more than r²SCAN's do, so it probably exaggerates differences between layers. The slab's free faces can set its gap. The melt's height is fixed by an assumed volume for each oxide, which the added thickness mostly repeats.", "note": "This is one small glass. Its step scatters from glass to glass by 0.6 to 1.2 V, depending on the layer, so only the mean of many is a prediction. A state's shares are as the DFT code divides it among the atoms, and another division would give other shares.", "zero_of_the_shifts": "The blank only adds HfO₂ to HfO₂, which should shift nothing, yet its vacuum step lies 0.26 ± 0.05 V from that of the stack with no layer, for an unknown cause. So the zero of these shifts is unsure by about that much, and those from the blank were mostly more negative than the measured ones.", "threshold_shift_of_all_cells_V": {"mean": -0.363, "standard_error": 0.088, "cells": 101, "mean_from_the_stack_with_no_layer": -0.082}, "r2SCAN": {"vacuum_step_hafnia_less_silica_eV": -1.225, "slab_gap_eV": 2.677, "highest_filled_state_shares": {"O": 0.93, "Si": 0.0, "Hf": 0.03, "Al": 0.01, "Hg": 0.03}, "lowest_empty_state_shares": {"O": 0.47, "Si": 0.01, "Hf": 0.05, "Al": 0.02, "Hg": 0.45}, "threshold_shift_V": -0.064, "largest_force_left_eV_per_angstrom": 0.138, "dopants": {"Al": {"effective_coordination_number": 4.26, "oxygen_bond_angstrom": 1.8, "share_of_its_oxygens_on_Si": 0.35, "share_of_its_oxygens_on_Hf": 0.65}, "Hg": {"effective_coordination_number": 2.5, "oxygen_bond_angstrom": 2.095, "share_of_its_oxygens_on_Si": 0.4, "share_of_its_oxygens_on_Hf": 0.4}}, "Si_O_Si_bridges": 43, "oxygens_on_one_Si": 10, "O_O_bonds": 0}, "structure_from_the_learned_potentials": {"cell_angstrom": [10.5, 10.5, 28.0], "elements": "O O O Si O Si Si Si Si O O O Si O O Si O O Si O Si O O Si O Si O Si O Si O O O O O Si O O Si O Si O O O O O O Si O O O O O O O Si O Si Si Si Si O Si O O O O O Si O O O O Hf O Hf Hf O O O O O O O O O Hf Hf O O O Hf O Hf O O O O Hf O Hf O O O Hf O Hf Hf O O O O Hf Hf Hf O Hf Hf O Hf O O O Hf Hf Hf O O O Hf O Hf O O O O O O O O Hf O O O O O Al Al O O O Hg O Hg Al Al O Al O O Al O O", "tags": "1010011110010111110000110000100011111101010100100001000111101011010101002212212212222111212111222221221121112122122111121111221212211121211112221111111111111111111", "positions_angstrom": [[3.171, 5.748, 9.836], [8.64, 5.703, 7.307], [2.057, 9.718, 8.82], [5.654, 4.928, 6.498], [6.681, 10.021, 8.607], [5.331, 0.276, 8.282], [1.002, 4.061, 11.735], [4.04, 6.859, 10.72], [1.895, 5.005, 9.039], [6.353, 4.644, 7.944], [8.553, 8.902, 7.189], [1.094, 2.479, 12.088], [1.719, 0.686, 8.288], [7.274, 6.351, 14.573], [8.079, 6.244, 11.641], [7.776, 10.209, 11.322], [4.41, 9.614, 7.592], [6.448, 0.689, 11.419], [2.967, 1.622, 5.719], [2.766, 3.223, 5.408], [8.082, 9.222, 8.686], [2.188, 3.916, 7.777], [7.749, 7.729, 9.344], [1.827, 1.261, 11.305], [8.873, 7.211, 5.16], [7.969, 4.474, 8.154], [9.904, 9.843, 5.148], [2.728, 4.519, 6.362], [9.979, 4.585, 11.961], [0.227, 0.651, 5.689], [0.451, 7.987, 6.53], [4.494, 1.259, 5.226], [7.589, 3.525, 11.895], [8.71, 10.078, 9.936], [8.438, 4.535, 9.673], [3.331, 8.807, 8.507], [1.57, 1.48, 9.693], [4.6, 9.63, 12.232], [8.563, 2.838, 5.766], [1.066, 10.412, 11.831], [8.208, 5.837, 5.736], [4.592, 0.557, 9.686], [2.876, 1.287, 7.313], [3.434, 1.315, 11.7], [8.455, 3.114, 7.38], [5.592, 3.574, 5.632], [2.101, 4.903, 12.492], [9.53, 8.482, 5.976], [0.432, 0.506, 7.305], [6.58, 5.996, 5.689], [1.726, 0.815, 5.027], [3.907, 8.258, 9.904], [4.114, 5.325, 6.623], [0.811, 6.047, 8.316], [7.326, 1.817, 5.351], [7.135, 7.319, 10.798], [3.057, 9.58, 14.658], [10.327, 9.986, 12.829], [3.458, 0.306, 15.66], [1.43, 6.865, 7.064], [4.774, 0.41, 11.304], [1.761, 5.754, 5.913], [8.52, 4.668, 11.286], [1.136, 4.156, 10.13], [8.563, 4.352, 5.081], [5.674, 6.611, 10.701], [5.712, 1.647, 7.465], [1.994, 1.013, 16.151], [5.797, 2.002, 5.894], [8.887, 0.251, 12.384], [2.737, 7.598, 7.694], [9.898, 2.016, 5.385], [8.172, 3.047, 21.16], [9.646, 10.046, 22.544], [9.195, 1.524, 19.09], [9.648, 3.046, 22.544], [1.808, 8.296, 21.441], [4.34, 8.173, 18.422], [0.442, 4.794, 22.912], [2.922, 6.546, 21.156], [6.867, 3.303, 17.358], [5.643, 6.548, 20.963], [8.501, 1.297, 22.973], [3.249, 4.796, 22.971], [8.17, 6.549, 21.16], [7.385, 6.628, 17.477], [8.109, 1.47, 17.403], [3.378, 7.903, 16.473], [0.441, 8.297, 22.915], [2.442, 6.632, 14.953], [5.642, 10.046, 20.963], [5.574, 9.852, 18.639], [4.266, 10.076, 16.876], [0.532, 6.546, 18.871], [0.395, 3.045, 20.956], [5.69, 1.296, 22.92], [2.924, 3.046, 21.156], [8.501, 8.298, 22.973], [4.396, 3.045, 22.546], [6.236, 1.322, 18.99], [7.059, 1.298, 21.448], [3.248, 1.297, 22.97], [10.041, 6.027, 17.15], [0.137, 0.035, 14.296], [7.06, 4.797, 21.446], [4.836, 5.0, 14.239], [5.626, 6.597, 18.697], [0.567, 9.906, 18.778], [0.392, 10.045, 20.957], [4.791, 7.872, 14.782], [0.393, 6.547, 20.958], [8.502, 4.799, 22.972], [8.998, 7.056, 13.928], [7.057, 8.298, 21.45], [1.811, 4.795, 21.441], [1.42, 1.248, 19.223], [1.057, 5.375, 15.825], [5.486, 3.284, 18.816], [9.598, 4.752, 19.275], [4.392, 10.046, 22.547], [9.13, 8.245, 15.506], [9.396, 3.135, 17.145], [7.15, 10.006, 17.343], [8.374, 4.816, 17.766], [1.81, 1.297, 21.44], [9.646, 6.547, 22.544], [6.764, 8.341, 19.294], [5.69, 4.796, 22.917], [4.902, 6.338, 16.74], [4.393, 6.545, 22.547], [5.645, 3.046, 20.962], [8.382, 8.382, 17.278], [10.186, 5.632, 14.476], [9.699, 8.269, 18.749], [3.248, 8.296, 22.969], [1.621, 8.268, 19.384], [0.441, 1.297, 22.912], [1.471, 3.653, 17.21], [1.612, 4.734, 19.406], [9.849, 0.012, 17.097], [0.171, 2.935, 18.838], [2.92, 10.047, 21.157], [8.17, 10.047, 21.16], [5.689, 8.296, 22.922], [2.405, 4.046, 14.985], [3.87, 3.155, 17.528], [2.868, 4.627, 18.151], [2.705, 2.727, 16.14], [10.007, 8.411, 12.793], [4.046, 1.74, 15.197], [4.335, 5.024, 19.082], [7.984, 2.415, 13.518], [3.641, 7.07, 12.316], [5.785, 3.208, 15.063], [5.639, 6.362, 15.081], [3.112, 5.31, 13.826], [2.205, 6.256, 17.48], [3.948, 8.537, 13.377], [1.525, 9.06, 16.92], [7.238, 8.691, 11.684], [0.65, 10.256, 15.886], [7.523, 1.708, 15.367], [6.856, 4.833, 19.301]]}, "structure_after_r2SCAN": {"cell_angstrom": [10.5, 10.5, 28.0], "elements": "O O O Si O Si Si Si Si O O O Si O O Si O O Si O Si O O Si O Si O Si O Si O O O O O Si O O Si O Si O O O O O O Si O O O O O O O Si O Si Si Si Si O Si O O O O O Si O O O O Hf O Hf Hf O O O O O O O O O Hf Hf O O O Hf O Hf O O O O Hf O Hf O O O Hf O Hf Hf O O O O Hf Hf Hf O Hf Hf O Hf O O O Hf Hf Hf O O O Hf O Hf O O O O O O O O Hf O O O O O Al Al O O O Hg O Hg Al Al O Al O O Al O O", "tags": "1010011110010111110000110000100011111101010100100001000111101011010101002212212212222111212111222221221121112122122111121111221212211121211112221111111111111111111", "positions_angstrom": [[3.161, 5.702, 9.823], [8.64, 5.703, 7.307], [2.091, 9.733, 8.837], [5.654, 4.928, 6.498], [6.681, 10.021, 8.607], [5.335, 0.268, 8.246], [0.874, 4.061, 11.678], [4.033, 6.838, 10.654], [1.863, 4.985, 9.031], [6.353, 4.644, 7.944], [8.553, 8.902, 7.189], [1.18, 2.52, 12.071], [1.719, 0.686, 8.288], [7.217, 6.423, 14.39], [8.097, 6.255, 11.579], [7.766, 10.22, 11.292], [4.422, 9.609, 7.546], [6.435, 0.692, 11.374], [2.967, 1.622, 5.719], [2.766, 3.223, 5.408], [8.082, 9.222, 8.686], [2.188, 3.916, 7.777], [7.709, 7.729, 9.321], [1.864, 1.31, 11.247], [8.873, 7.211, 5.16], [7.969, 4.474, 8.154], [9.904, 9.843, 5.148], [2.728, 4.519, 6.362], [9.795, 4.319, 11.952], [0.227, 0.651, 5.689], [0.451, 7.987, 6.53], [4.494, 1.259, 5.226], [7.27, 3.673, 11.958], [8.716, 10.069, 9.918], [8.36, 4.473, 9.689], [3.347, 8.814, 8.473], [1.6, 1.553, 9.644], [4.571, 9.606, 12.071], [8.563, 2.838, 5.766], [1.074, 10.446, 11.646], [8.208, 5.837, 5.736], [4.575, 0.57, 9.627], [2.876, 1.287, 7.313], [3.465, 1.355, 11.656], [8.455, 3.114, 7.38], [5.592, 3.574, 5.632], [1.855, 5.089, 12.354], [9.53, 8.482, 5.976], [0.432, 0.506, 7.305], [6.58, 5.996, 5.689], [1.726, 0.815, 5.027], [3.958, 8.227, 9.835], [4.114, 5.325, 6.623], [0.811, 6.047, 8.316], [7.326, 1.817, 5.351], [7.114, 7.325, 10.773], [3.03, 9.742, 14.462], [10.329, 10.021, 12.631], [3.424, 0.48, 15.452], [1.43, 6.865, 7.064], [4.771, 0.433, 11.231], [1.761, 5.754, 5.913], [8.367, 4.624, 11.294], [1.005, 4.168, 10.075], [8.563, 4.352, 5.081], [5.666, 6.59, 10.712], [5.712, 1.647, 7.465], [1.942, 1.166, 15.91], [5.797, 2.002, 5.894], [8.88, 0.308, 12.301], [2.737, 7.598, 7.694], [9.898, 2.016, 5.385], [8.092, 3.148, 20.878], [9.566, 10.147, 22.262], [9.341, 1.429, 18.806], [9.568, 3.147, 22.262], [1.729, 8.397, 21.159], [4.298, 8.277, 18.139], [0.362, 4.895, 22.63], [2.842, 6.647, 20.874], [6.7, 3.406, 16.917], [5.563, 6.649, 20.681], [8.421, 1.398, 22.691], [3.17, 4.897, 22.689], [8.091, 6.65, 20.878], [7.301, 6.72, 17.215], [8.119, 1.446, 17.101], [3.291, 8.061, 16.276], [0.361, 8.398, 22.633], [2.36, 6.86, 14.703], [5.562, 10.148, 20.681], [5.529, 9.965, 18.4], [4.216, 10.285, 16.693], [0.459, 6.697, 18.603], [0.316, 3.146, 20.674], [5.61, 1.397, 22.638], [2.844, 3.148, 20.874], [8.422, 8.4, 22.691], [4.316, 3.146, 22.264], [6.27, 1.443, 18.742], [6.979, 1.399, 21.166], [3.169, 1.398, 22.688], [9.969, 6.142, 16.886], [0.21, 0.063, 14.066], [6.981, 4.898, 21.164], [4.754, 5.262, 13.889], [5.558, 6.685, 18.426], [0.429, 10.1, 18.551], [0.313, 10.146, 20.675], [4.779, 8.051, 14.649], [0.314, 6.648, 20.676], [8.422, 4.9, 22.69], [8.919, 7.15, 13.683], [6.977, 8.399, 21.168], [1.731, 4.896, 21.159], [1.451, 1.372, 18.962], [1.011, 5.541, 15.556], [5.414, 3.369, 18.517], [9.519, 4.852, 18.998], [4.313, 10.147, 22.265], [9.068, 8.346, 15.234], [9.281, 3.202, 16.966], [7.08, 10.053, 17.102], [8.321, 4.916, 17.478], [1.73, 1.398, 21.158], [9.566, 6.648, 22.262], [6.686, 8.424, 19.04], [5.611, 4.897, 22.635], [4.807, 6.36, 16.496], [4.314, 6.646, 22.265], [5.565, 3.147, 20.68], [8.32, 8.451, 17.0], [10.12, 5.746, 14.227], [9.62, 8.37, 18.477], [3.168, 8.397, 22.687], [1.52, 8.409, 19.119], [0.361, 1.398, 22.63], [1.365, 3.795, 16.914], [1.544, 4.84, 19.123], [9.794, 0.052, 16.803], [0.126, 3.039, 18.574], [2.841, 10.148, 20.875], [8.09, 10.148, 20.878], [5.609, 8.397, 22.64], [2.413, 4.257, 14.745], [3.764, 3.287, 17.26], [2.807, 4.768, 17.884], [2.608, 2.885, 15.86], [10.002, 8.452, 12.544], [4.008, 1.907, 14.958], [4.271, 5.11, 18.837], [7.739, 2.514, 13.511], [3.566, 7.087, 12.241], [5.515, 3.618, 15.025], [5.578, 6.514, 14.87], [3.028, 5.586, 13.518], [2.143, 6.399, 17.237], [3.872, 8.627, 13.266], [1.51, 9.182, 16.681], [7.24, 8.69, 11.677], [0.647, 10.355, 15.659], [7.863, 1.482, 15.166], [6.795, 4.866, 18.984]]}, "run_times": ["melt and quench of 2 cells with the learned potential PET-MAD, 64 runs (163 atoms): 2,232 to 5,127 s each on 4 vCPUs (AMD EPYC, Intel Xeon).", "r²SCAN relaxation, 123 runs (163 atoms): 96 to 1,731 s each on 16 vCPUs (AMD EPYC, Intel Xeon).", "HSE06 single point, 3 runs (163 atoms): 412 to 767 s each on 16 vCPUs (AMD EPYC, Intel Xeon)."]}